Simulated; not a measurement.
{"formula": "CdBiSb", "space_group": "C2", "property": "electric field gradients and quadrupole couplings", "method": {"name": "r²SCAN+rVV10", "program": "dft", "known_error": "In our tests on 74 crystals, 83 quadrupole couplings of various elements lay typically 10% from the measured ones, and within 25% four times in five, though small ones can be far off."}, "notes": ["The gradients are for atoms at rest. Vzz is the tensor's principal value of largest size. A coupling is the size of eQVzz/h, for the isotope's tabulated quadrupole moment Q (Stone, IAEA, INDC(NDS)-0833, 2021, and for Bi arXiv:2503.19488). The gradients are calculated with harder PAW data than usual, which can change the gradients at elements other than Bi by about a tenth.", "Spin–orbit coupling is left out, which can move the gradients at and beside Bi and Sb. In our tests it moved some heavy elements' by next to nothing, and Bi's in Bi₂Se₃ by over half."], "caution": "Some of these results are doubtful; see the notes after them.", "values": {"sites": {"Cd": {"Vzz_1e21_V_per_m2": -22.3, "asymmetry": 0.28}, "Bi": {"Vzz_1e21_V_per_m2": -30.7, "asymmetry": 0.28, "Vzz_axis": "at 16° to its shortest bond (to Cd)", "isotope": "209Bi", "quadrupole_coupling_size_MHz": 313, "highest_NQR_line_MHz": 51.9}, "Sb": {"Vzz_1e21_V_per_m2": -14.5, "asymmetry": 0.77, "isotope": "121Sb", "quadrupole_coupling_size_MHz": 190, "highest_NQR_line_MHz": 52.2}}}, "structure": {"cell": {"a": 4.702, "b": 12.471, "c": 6.32, "beta": 95.57}, "sites": [["Cd", "4c", 0.0053, 0, 0.2537], ["Bi", "4c", 0.0666, 0.6664, 0.7427], ["Sb", "4c", 0.0476, 0.354, 0.2318]], "relaxed_in": "r²SCAN+rVV10", "starting_structure": "a calculated one from the Alexandria database"}, "ground_state": {"method": "r²SCAN+rVV10", "program": "dft", "energy_above_hull_meV_per_atom": 103, "magnetic_order": "none"}, "notes_on_the_results": {"notes": ["By Löwdin's projections, Bi's p orbital along the axis of Vzz holds 1.31 electrons, and the two across it 1.03 each on average. These counts move charge from anions to cations, so they compare only between sites with like neighbours, and to about 0.03 electron. In our tests such counts followed large changes of a gradient, but not always those of about 10%.", "At Cd and Sb, a coarser mesh of k-points may change the gradient by up to a quarter, or by 0.04 × 10²¹ V/m² where it is small.", "The remaining notes are on the crystal's structure and ground state.", "Spin–orbit coupling takes the ground state's density of states at the Fermi level from 0.10 to 0.13 per eV per atom."]}, "run_times": {"this_property": ["r²SCAN+rVV10 single point with electric field gradients, 2 runs (6 atoms, 800 eV cutoff): 72 s (1,050 k-points) and 2.5 min (2,400 k-points) on 16 vCPUs (AMD EPYC).", "r²SCAN+rVV10 single point (6 atoms, 480 k-points): 22 s on 16 vCPUs (AMD EPYC).", "Together these used 65 vCPU-minutes."]}}